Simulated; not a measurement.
{"formula": "BaPt2P2", "space_group": "I4/mmm", "property": "Bader charges", "method": {"name": "r²SCAN, with Bader's analysis of the density", "program": "our DFT code", "known_error": "In our tests on over 100 crystals, our DFT code's and VASP's mean charges of an element differed by 0.01 e in the median, and by about 0.3 e at most, in perchlorates, where our DFT code's match a calculation with all the electrons."}, "notes": ["A Bader charge is not an oxidation state: in a salt it's usually smaller, and in an alloy it also counts how the atoms share the space.", "Our own script averages the atoms' charges, and gives any maximum of the density on a bond between two like atoms of a non-metal or metalloid to those atoms.", "Electrons between the atoms, as in an electride, count as an atom's unless the density has a maximum there.", "The values leave out spin–orbit coupling."], "structure": {"cell": {"a": 4.543, "c": 10.088}, "sites": [["Ba", "2a", 0, 0, 0], ["Pt", "4e", 0, 0, 0.3293], ["P", "4d", 0, 0.5, 0.25]], "relaxed_in": "r²SCAN", "starting_structure": "a calculated one from the Alexandria database"}, "values": {"mean_charges_e": {"Ba": 1.37, "Pt": -0.51, "P": -0.18}, "mean_basin_volumes_Å3": {"Ba": 24.6, "Pt": 22.7, "P": 17.1}}, "ground_state": {"method": "r²SCAN", "program": "our DFT code", "energy_above_hull_meV_per_atom": 124, "magnetic_order": "none"}, "run_times": {"this_property": ["Our DFT code, r²SCAN single point with Bader charges (5 atoms, 864 k-points): 19 s on 4 vCPUs (Intel Xeon)."]}}